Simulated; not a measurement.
{"formula": "MgCdPdF6", "space_group": "P-31c", "property": "orbital make-up of the electronic states", "method": {"name": "r²SCAN, with Löwdin's projections of the states", "program": "our DFT code", "known_error": "In our tests on 61 crystals, our DFT code and VASP agreed within 0.05 eV on a centre and 1 point on a share nine times in ten, but another choice of orbitals often changes a share by 10 to 60% of itself, and typically moves a centre by 0.1 eV, or by 0.3 for an early metal's d and 0.7 for a metal's p."}, "notes": ["Our DFT code projects the states on free atoms' orbitals, made orthogonal by Löwdin's method, and our own script averages over energy, so counts and shares are approximate.", "A shell's centre is the mean energy of the middle 80% of its filled states, over all its element's atoms, and its marks are the means around their 10% and 90% points. Its count includes its share of the bonds, so a formally empty shell has one too.", "What a shell has below the lowest energy that is counted, as in the 2s bands of N, O and F, is left out, so its count can be short.", "In our tests against measurement (in arXiv:1505.05245 and arXiv:2007.11150), r²SCAN put the d states of Zn and Cd 1.6 to 3.2 eV too high.", "Energies are from the valence-band top, and states are counted down to −12 eV, or −17 for Cd 4d. A shell may have gaps between its marks, so its centre is a mean and needn't be a level. Weight in a distant band can pull a mark far out, and the centre too.", "The shares of the highest filled and the lowest empty state are means over any states that are degenerate with them. Those within 0.3 eV can differ, since a flatter band nearby can outweigh that state.", "The rest of the states lies in shells that aren't named, such as most elements' outer s, or in no orbital, as between the atoms. Most metals' empty p shells aren't projected on, so their neighbours' counts and shares take in part of that weight.", "The remaining notes are on the crystal's structure and ground state.", "r²SCAN can choose the wrong magnetic order, or give one to a crystal that really has none."], "caution": "The crystal's structure or ground state is in some doubt; see the notes after the results.", "values": {"filled_shells": {"Cd 4d": {"electrons_per_atom": 10.0, "centre_eV": -6.21, "lower_mark_eV": -6.9, "upper_mark_eV": -3.5}, "Pd 4d": {"electrons_per_atom": 8.3, "centre_eV": -1.51, "lower_mark_eV": -4.8, "upper_mark_eV": -0.2}, "F 2p": {"electrons_per_atom": 5.8, "centre_eV": -3.55, "lower_mark_eV": -5.4, "upper_mark_eV": -2.0}}, "shares_within_0.3_eV_of_the_valence_band_top_percent": {"Pd 4d": 55, "F 2p": 41, "Cd 4d": 1, "the rest": 3}, "shares_within_0.3_eV_of_the_conduction_band_bottom_percent": {"Pd 4d": 75, "F 2p": 21, "the rest": 4}, "shares_of_the_highest_filled_state_percent": {"Pd 4d": 53, "F 2p": 43, "Cd 4d": 1, "the rest": 3}, "shares_of_the_lowest_empty_state_percent": {"Pd 4d": 76, "F 2p": 19, "the rest": 5}}, "structure": {"cell": {"a": 5.4, "c": 9.385}, "sites": [["Mg", "2c", "1/3", "2/3", 0.25], ["Cd", "2b", 0, 0, 0], ["Pd", "2d", "2/3", "1/3", 0.25], ["F", "12i", 0.0267, 0.3574, 0.1337]], "relaxed_in": "r²SCAN", "starting_structure": "a calculated one from the Alexandria database"}, "ground_state": {"method": "r²SCAN", "program": "our DFT code", "energy_above_hull_meV_per_atom": 42, "magnetic_order": "antiferromagnetic"}, "notes_on_the_results": {"notes": ["The remaining notes are on the crystal's structure and ground state.", "Without a U, the gap in r²SCAN of a compound with moments on an open d shell can be several times too narrow."]}, "run_times": {"this_property": ["Our DFT code, r²SCAN single point with density of states (18 atoms, 108 k-points, 864-point k-mesh for the density of states, spin-polarised): 2.0 min on 16 vCPUs (Intel Xeon)."]}}